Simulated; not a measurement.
{"formula": "SrCaGeS4", "space_group": "P2_1/m", "property": "band gap under pressure", "method": {"name": "r²SCAN, from cells of slightly less and more volume with the shape and atoms relaxed, at 0 K", "program": "dft", "known_error": "In our tests of r²SCAN on nine mostly stiff crystals without moments, the gap's dE/d ln V was on average 1.0 eV from the measured one and its dE/dP 7 meV per GPa, though a soft crystal's error per GPa can be many times that."}, "notes": ["The remaining notes are on the crystal's structure and ground state.", "The gap in r²SCAN is typically 20 to 30% too narrow, by our tests."], "caution": "Some of these results are doubtful; see the notes after them.", "structure": {"cell": {"a": 6.623, "b": 6.696, "c": 8.032, "beta": 107.45}, "sites": [["Sr", "2e", 0.2447, 0.25, 0.4373], ["Ca", "2e", 0.2737, 0.25, 0.9451], ["Ge", "2e", 0.7328, 0.25, 0.8132], ["S", "2e", 0.9242, 0.25, 0.6311], ["S", "2e", 0.9263, 0.25, 0.0863], ["S", "4f", 0.4924, 0.0026, 0.2426]], "relaxed_in": "r²SCAN", "starting_structure": "a calculated one from the Alexandria database"}, "values": {"gap_slope_with_pressure_meV_per_GPa": -6.6, "gap_slope_with_log_volume_eV": 0.25, "least_direct_gap_slope_with_log_volume_eV": -0.92, "hydrostatic_bulk_modulus_GPa": 38.2}, "ground_state": {"method": "r²SCAN", "program": "dft", "energy_above_hull_meV_per_atom": 26, "band_gap_eV": 2.76, "magnetic_order": "none"}, "notes_on_the_results": {"notes": ["With 2% less and more volume (steps of 0.02 in ln V), and the shape and atoms relaxed, the pressure changes by +0.80 and −0.72 GPa, which is a bulk modulus of 38.2 GPa. Each 1% of volume changes a by 0.29%, b by 0.45% and c by 0.26%, and the angles too.", "The r²SCAN gap changes by −7 meV when squeezed and by +3 meV when stretched, so dE/d ln V is 0.25 eV and dE/dP is −6.6 meV per GPa. The two sides differ, so that slope is rough.", "The least direct gap changes by +16 meV when squeezed and by −20 meV when stretched, so its dE/d ln V is −0.92 eV and its dE/dP is 24.1 meV per GPa.", "Its elastic constants didn't settle whether the structure is mechanically stable, and these results are for it with its symmetry kept.", "A slope of under 1 eV in the volume is within the method's error, so even its sign is unsure."]}, "run_times": {"this_property": ["r²SCAN relaxation in a fixed cell, 7 runs (14 atoms, 120 k-points): from 12 s (3 steps) to 19 s (4 steps) on 16 vCPUs, summing to 1.8 min.", "r²SCAN single point with band energies, 3 runs (14 atoms, bands at 50 k-points): from 7 s to 11 s (both of those: 30 k-points) on 16 vCPUs (AMD EPYC), summing to 27 s.", "Together these used 37 vCPU-minutes."]}}